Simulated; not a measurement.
{"formula": "Sc2NiRu5B2", "space_group": "P4/mbm", "property": "relaxed structure and formation energy", "method": {"name": "r²SCAN", "program": "dft", "known_error": "On alloys and other crystals with few anions or none in our tests, it missed measured formation enthalpies by 0.05 eV per atom and volumes by 1.5% on average. Its competing phases and elements may have used any of our builds. Put on one zero, their energies agreed within 0.13 meV per atom in nine of ten, but about one magnetic run in fifty ended in another state."}, "notes": ["A learned potential took the relaxation's first steps, and DFT finished it. No distortion of lower symmetry was looked for, except any that an order of spins or orbitals brings, so the crystal may be unstable against one.", "The hull is built from a list of measured and predicted phases of these elements, in the same method. Most of those were relaxed by a learned potential and then loosely by DFT, which in a few left the potential's cell as it was.", "In our tests the cohesive energies of 22 transition metals missed by 0.4 eV per atom on average, and a compound carries its elements' errors in proportion.", "The states at the Fermi level are averaged over about 0.1 eV.", "A label such as Ru1 counts that element's sites, in the structure's order.", "Our list of phases has no other structure of this formula, so none was compared."], "values": {"formation_energy_eV_per_atom": -0.46, "energy_above_hull_meV_per_atom": 50, "cohesive_energy_eV_per_atom": 6.12, "band_gap_eV": 0.0, "states_at_fermi_level_per_eV_per_atom": 0.82, "unenhanced_sommerfeld_coefficient_mJ_per_K2_per_mol_of_atoms": 1.93, "density_g_per_cm3": 8.81, "volume_Å3_per_atom": 12.73, "magnetic_order": "none", "dimensions_of_bonding": 3, "is_polar": false, "nearest_neighbours_Å": {"Ru–B": 2.18, "Ni–Ru": 2.54, "Sc–B": 2.6}, "neighbours": {"Sc": "3 B (1 at 2.60 and 2 at 2.79 Å), 10 Ru (2 at 2.72, 4 at 2.80 and 4 at 2.91 Å) and 2 Sc at 3.02 Å", "Ni": "8 Ru at 2.54 Å [cube]", "Ru1": "4 B at 2.22 Å, 4 Sc at 2.72 Å and 6 Ru (4 at 2.74 and 2 at 3.02 Å)", "Ru2": "2 B at 2.18 Å (87° apart), 2 Ni at 2.54 Å, 6 Ru at 2.74 to 3.02 Å and 4 Sc (2 at 2.80 and 2 at 2.91 Å)", "B": "6 Ru (4 at 2.18 and 2 at 2.22 Å) and 3 Sc (1 at 2.60 and 2 at 2.79 Å)"}, "shortest_distances_of_other_pairs_Å": {"Ni–Ni": 3.02, "Sc–Ni": 3.39}, "lowest_mixture_of_other_formulas": [{"formula": "Sc2Ru5B4", "space_group": "Pbam", "share_of_atoms": 0.55, "formation_energy_eV_per_atom": -0.683, "structure_is_from": "the Materials Project"}, {"formula": "ScNiRu", "space_group": "Imma", "share_of_atoms": 0.3, "formation_energy_eV_per_atom": -0.446, "structure_is_from": "Alexandria"}, {"formula": "Ru", "share_of_atoms": 0.15}], "energy_above_that_mixture_meV_per_atom": 50}, "structure": {"cell": {"a": 9.188, "c": 3.015}, "sites": [["Sc", "4g", 0.1742, 0.6742, 0], ["Ni", "2a", 0, 0, 0], ["Ru", "2c", 0, 0.5, 0.5], ["Ru", "8j", 0.0718, 0.2111, 0.5], ["B", "4g", 0.3743, 0.8743, 0]], "relaxed_in": "r²SCAN", "before_relaxation": {"source": "a calculated one from the Alexandria database", "space_group": "P4/mbm", "cell": {"a": 9.277, "c": 3.031}, "sites": [["Sc", "4g", 0.1747, 0.6747, 0], ["Ni", "2a", 0, 0, 0], ["Ru", "2c", 0, 0.5, 0.5], ["Ru", "8j", 0.0714, 0.2118, 0.5], ["B", "4g", 0.3745, 0.8745, 0]]}}, "notes_on_the_results": {"notes": ["The formation energy is relative to hcp Sc (ferromagnetic in r²SCAN, unlike the real metal; the moments lower that metal by about 40 meV per Sc atom), ferromagnetic fcc Ni, hcp Ru and α-rhombohedral B.", "No lower state came from starting with parallel or opposed spins."]}, "run_times": {"relaxation_and_ground_state": ["The learned potential PET-OMat, first guess at the structure, which DFT may not use (20 atoms): 15 s on 4 vCPUs (AMD EPYC).", "r²SCAN single point, 13 runs (20 atoms): from 19 s (128 k-points, light settings) to 63 s (126 k-points, spin-polarised, light settings) on 4 vCPUs (Intel Xeon), summing to 9.6 min.", "r²SCAN single point, 7 runs: from 14 s (20 atoms, 126 k-points, spin-polarised, light settings) to 49 s (40 atoms, 64 k-points, spin-polarised, light settings) on 16 vCPUs (Intel Xeon), summing to 3.5 min.", "r²SCAN relaxation, 2 runs (20 atoms): 11 s (144 k-points, 5 steps) and 25 s (352 k-points, 4 steps) on 16 vCPUs (Intel Xeon).", "r²SCAN single point with band energies (20 atoms, 162 k-points, bands at 114 k-points): 26 s on 16 vCPUs (Intel Xeon).", "Together these used 1.9 vCPU-hours."]}}